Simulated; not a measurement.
{"title": "XeF₂ breaking its Xe–F bond, on bare TiN(100)", "sort": "an etchant's dissociation", "process": "chemical etching, by neutral molecules or atoms in a vacuum, with no ions, light or solvent", "equation": "the surface + XeF₂(g) → 2 F (each on 1 Ti) + Xe (near the surface, with no covalent bond to it)", "notation": "A star marks an atom that is bound to the rest of the solid, a dot a dangling bond, and (g) one molecule or atom in the gas.", "surface": "bare TiN(100).", "molecules": ["XeF₂, xenon difluoride"], "series": [{"series": "A molecule breaks one of its bonds on a bare surface (the surface: bare TiN(100))", "what_changes": "the etchant", "here": "XeF₂"}, {"series": "A molecule breaks one of its bonds on a bare surface (the etchant: XeF₂)", "what_changes": "the surface and its site", "here": "bare TiN(100)"}], "method": {"slab": "The slab was cut from the bulk crystal, with 4 atomic layers. The lowest 2 are held at the bulk's places. For this record DFT relaxed all but the 52 held atoms of the slab's 104 (Ti₅₂N₅₂), in a periodic cell of 10.77 by 10.77 Å at 90° (1.16 nm²) that is 25 Å high.", "dft": "Plane-wave PAW DFT, with a cutoff of 570 eV (around which the plane waves fade out), a 3×3 mesh of k-points centred on Γ, Gaussian smearing of 0.2 eV and a dipole correction. Each gas is one molecule in a box, at the same cutoff. Structures were converged on r²SCAN+rVV10's own forces, to 0.03 eV/Å unless a doubt says otherwise, by our optimiser, in which a learned potential only chooses the next point. Each energy is then a single point with a search for lower electronic states, magnetic ones included. The values in rev-vdW-DF2 and RPBE are such single points on r²SCAN+rVV10's structures, and not those methods' own minima or saddles. RPBE has no dispersion term, so can put a state that dispersion binds, as it does a large adsorbed molecule, far too high.", "search": "Paths were searched with the potential PET-MAD (PET-MAD-S 1.6, learned from r²SCAN without spin), with D3(BJ) added. From 1 choice of reacting atoms it relaxed 80 poses with the bonds half made, tried to climb from 6 of them to saddles, and drove the bonds from 10 other starts, and found 10 paths, repeats included. One of the lowest paths was then tried in DFT. A lower path, or another reaction altogether, may exist. Any barrier between the gas and the path's start wasn't searched for in DFT. Beside those counts, a second search from 23 new starts, with another learned potential, offered DFT no further path. The lowest product was sought from poses of the whole gas, and then by 546 relaxations in another learned potential, with the fragments set down at random sites or as in like cases' products. DFT relaxed 3 of the forms that those searches gave. The times that are listed leave out those searches' runs on the potentials.", "zero_point_terms": "They are harmonic, from the vibrations of 9 atoms at and around the reacting bonds, with all the others held.", "warnings": "The optimiser's points go through the program's interface for dynamics, which can warn of a trajectory's energy whenever the search jumps to an unrelated structure. A real change of electronic state at a given structure shows against its single point, and is then listed as a doubt."}, "known_errors": ["This sort of step hasn't been checked against measurements. Where 17 saddles from the same search were set against experiments, mostly for small molecules on silicon and metals, r²SCAN+rVV10's energy from the gas was off by 0.38 eV on average (70% of their mean size), and too low in 16. In a related check of 14 measured bonds of H, O, Cl and I atoms to metals, r²SCAN+rVV10 overbound by a mean 12% (28% in the four with a halogen), where RPBE erred by 5%.", "In a random 44 steps with a whole barrier, a harder search from another seed moved that by a mean 0.04 eV (3%), and lowered no highest saddle by over 0.05 eV, but in two it found only a barrier 0.3 or 0.5 eV (5 or 48%) higher. Of eight with a partial or stray path, it lowered one by 1.05 eV (75% of those barriers' mean). Of 11 with no barrier, it gave a saddle in one. ", "Energies are electronic ones, extrapolated to no smearing, with no zero-point, thermal or entropy terms and no spin–orbit coupling. They hold for this slab and coverage, and the slab's size wasn't varied for this case.", "In tests on other adsorbates, a slab of six layers bound them less strongly than this one, by a mean 0.09 eV in r²SCAN+rVV10 (1 to 11%)."], "doubts": ["Some of these results are doubtful; see the notes after them."], "reacting_bonds": {"mechanism_searched": "One Xe–F bond parts. The halves were drawn towards open atoms of the surface, but are free to end anywhere, or to part further.", "site_and_mechanism": "with only F drawn to Ti", "bonds_to_break": ["F106–Xe105"], "pairs_that_the_search_drew_together": ["Ti79–F106"]}, "outcome": "No barrier was found along this path. DFT followed it downhill to the reacted state. It starts 0.63 eV below the reactants apart, with the gas's nearest atom 3.3 Å from one of the surface's. A separate search gave no usable product with just one of the gas's bonds parted.", "values": [{"quantity": "barrier from the path's start to its end", "definition": "No saddle was found, in r²SCAN+rVV10. The other methods didn't test that.", "eV": {"r²SCAN+rVV10": 0.0}}, {"quantity": "reaction energy", "definition": "The energy of the path's end less that of the reactants apart. It's negative where the step releases energy. The product is the minimum in which this path ends, and may not be the lowest.", "eV": {"r²SCAN+rVV10": -8.19, "rev-vdW-DF2": -7.34, "RPBE": -6.78}, "agreement": "The slab's 2 methods with dispersion agree on the sign, and span 0.85 eV, or 10% of r²SCAN+rVV10's value. RPBE, without dispersion, has the same sign as r²SCAN+rVV10.", "zero_point_term_to_add_eV": {"r²SCAN+rVV10": 0.02}}], "notes": ["A separate search over sites and conformers found no product of this equation alone that lies more than 0.05 eV below this path's."], "states": {"about": "All of these are r²SCAN+rVV10's, unless a key names another method. An atom's number is its place in the cell, and a bonded neighbour is any atom within about 1.3 times the sum of the covalent radii, which at a saddle can be a mere contact. Energies count from the surface before the step, with any arriving gas far away. Where a molecule has no bound empty level, its LUMO is a state of its box. A d band's centre is taken from 10 eV below the Fermi level to 5 eV above. The dipole is the whole cell's, and is positive where its positive end is on top.", "in_order": [{"state": "the surface before the step", "is": "a minimum", "bonded_neighbours_Å": {"Ti79": "N66 2.00, N104 2.12, N101 2.12, N92 2.12, N102 2.12"}, "bader_charges_e": {"Ti79": 1.84}, "work_function_eV": 2.79, "d_band_centres_from_the_fermi_level_eV": {"Ti79": 0.6}, "dipole_e_Å": -0.14}, {"state": "the arriving gas", "is": "a molecule of XeF₂", "lengths_Å": {"F106–Xe105": 1.99}, "bonded_neighbours_Å": {"Xe105": "F106 1.99, F107 1.99", "F106": "Xe105 1.99"}, "bader_charges_e": {"Xe105": 1.21, "F106": -0.6}, "homo_lumo_gap_eV": {"r²SCAN+rVV10": 4.71}}, {"state": "the path's start", "is": "no minimum, but the point from which DFT's free relaxation began, as the potential's search placed it", "energy_eV": -0.63, "lengths_Å": {"F106–Xe105": 2.33, "Ti79–F106": 3.28}}, {"state": "the path's end", "is": "a minimum", "energy_eV": -8.19, "lengths_Å": {"F106–Xe105": 3.37, "Ti79–F106": 1.81}, "bonded_neighbours_Å": {"Ti79": "F106 1.81, N104 2.13, N92 2.13, N102 2.13, N101 2.14, N66 2.27", "Xe105": "Ti91 3.28", "F106": "Ti79 1.81"}, "bader_charges_e": {"Ti79": 2.07, "Xe105": 0.02, "F106": -0.69, "sum over the atoms from the gas": -1.36}, "work_function_eV": 3.62, "dipole_e_Å": -0.69, "other_bonds_since_the_reactants": "Ti81–F107 and Ti91–Xe105 formed, and Xe105–F107 parted"}]}, "structures": {"about": "Positions in Å of the reacting groups and the atoms that hold them, with the vacuum along +z. The minima and saddles are r²SCAN+rVV10's. The slab is periodic in its plane, so two bonded atoms may be printed a cell apart.", "the path's start": "N66 9.11 8.29 10.28; Ti79 9.11 8.28 12.33; Ti81 8.29 12.43 12.24; Ti91 7.46 5.80 12.25; N92 11.19 8.70 12.38; N101 7.04 7.87 12.38; N102 8.70 10.36 12.38; N104 9.53 6.21 12.38; Xe105 9.11 7.08 17.57; F106 9.11 8.34 15.61; F107 9.10 5.85 19.39", "the path's end": "N66 9.11 8.29 10.28; Ti79 9.12 8.28 12.55; Ti81 8.28 12.43 12.55; Ti91 7.45 5.81 12.25; N92 11.20 8.70 12.35; N101 7.03 7.87 12.36; N102 8.70 10.36 12.33; N104 9.53 6.21 12.35; Xe105 7.56 5.55 15.53; F106 9.13 8.30 14.36; F107 8.28 1.68 14.36"}, "notes_on_the_results": {"doubts": ["The program warned of the electronic state or energy of the path's start (density in vacuum)."]}, "run_times": ["search for the step's paths with the learned potential PET-MAD and D3(BJ) (107 atoms): 1,076 s on 16 vCPUs (AMD EPYC).", "starts for a second search with the learned potential PET-MAD and D3(BJ) (107 atoms): 226 s on 8 vCPUs (Intel Xeon).", "searches for saddles and their ends with a learned potential, and not DFT (107 atoms): 9 s on one shared H100.", "r²SCAN+rVV10 relaxation, with the learned potential PET-MAD choosing the steps, 4 runs (104 to 107 atoms): 124 to 2,194 s each on 16 vCPUs (AMD EPYC, AMD EPYC 9755).", "r²SCAN+rVV10 single point, with a search for lower electronic states, 6 runs (104 to 107 atoms): 676 to 2,252 s each on 16 vCPUs (AMD EPYC, AMD EPYC 9755, Intel Xeon, Intel Xeon 6975P-C).", "r²SCAN+rVV10 relaxation of a molecule in the DFT code, with the learned potential PET-MAD choosing the steps (3 atoms): 23 s on 8 vCPUs (AMD EPYC).", "r²SCAN+rVV10 single point of a molecule in the DFT code, with a search for lower electronic states (3 atoms): 21 s on 8 vCPUs (AMD EPYC).", "r²SCAN+rVV10 search for saddles and their ends in the DFT code, with the learned potential PET-MAD choosing the steps (107 atoms): 2,947 s on 16 vCPUs (AMD EPYC 9755).", "r²SCAN+rVV10 search for saddles and their ends in the DFT code, with the learned potential PET-MAD choosing the steps (107 atoms): 2,916 s on 32 vCPUs (Intel Xeon).", "r²SCAN+rVV10 single point, with a search for lower electronic states, 2 runs (107 atoms): 487 to 1,557 s each on 32 vCPUs (Intel Xeon).", "rev-vdW-DF2 single point of a molecule in the DFT code, with a search for lower electronic states (3 atoms): 26 s on 8 vCPUs (Intel Xeon).", "RPBE single point of a molecule in the DFT code, with a search for lower electronic states (3 atoms): 15 s on 8 vCPUs (Intel Xeon).", "rev-vdW-DF2 single point, with a search for lower electronic states, 2 runs (104 to 107 atoms): 318 to 811 s each on 16 vCPUs (AMD EPYC, Intel Xeon).", "RPBE single point, with a search for lower electronic states, 2 runs (104 to 107 atoms): 340 to 890 s each on 16 vCPUs (AMD EPYC, AMD EPYC 9755).", "r²SCAN+rVV10 force constants by finite differences in the DFT code, 2 runs (104 to 107 atoms): 2,054 to 7,129 s each on 16 vCPUs (Intel Xeon).", "r²SCAN+rVV10 force constants by finite differences in the DFT code (3 atoms): 111 s on 8 vCPUs (Intel Xeon)."]}